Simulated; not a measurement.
{"formula": "SrCoAuP", "space_group": "P4/nmm", "property": "Bader charges", "method": {"name": "r²SCAN, with Bader's analysis of the density", "program": "our DFT code", "known_error": "In our tests on over 100 crystals, our DFT code's and VASP's mean charges of an element differed by 0.01 e in the median, and by about 0.3 e at most, in perchlorates, where our DFT code's match a calculation with all the electrons."}, "notes": ["A Bader charge is not an oxidation state: in a salt it's usually smaller, and in an alloy it also counts how the atoms share the space.", "Our own script averages the atoms' charges, and gives any maximum of the density on a bond between two like atoms of a non-metal or metalloid to those atoms.", "Electrons between the atoms, as in an electride, count as an atom's unless the density has a maximum there.", "The values leave out spin–orbit coupling.", "The remaining notes are on the crystal's structure and ground state.", "r²SCAN puts the magnetic metals Cr, Fe and Co too low in energy beside many of their compounds, so one that has been made can seem unstable, most of all where that element is among its competing phases.", "r²SCAN can give a metal moments that are too large, or that the real one lacks, and can choose the wrong order."], "caution": "The crystal's structure or ground state is in some doubt; see the notes after the results.", "values": {"mean_charges_e": {"Sr": 1.4, "Co": 0.11, "Au": -0.54, "P": -0.97}, "mean_basin_volumes_Å3": {"Sr": 18.7, "Co": 11.9, "Au": 26.2, "P": 22.3}}, "structure": {"origin_choice": 2, "cell": {"a": 3.847, "c": 10.695}, "sites": [["Sr", "2c", 0.25, 0.25, 0.2525], ["Co", "2a", 0.75, 0.25, 0], ["Au", "2b", 0.75, 0.25, 0.5], ["P", "2c", 0.25, 0.25, 0.8969]], "relaxed_in": "r²SCAN", "starting_structure": "a calculated one from the Alexandria database"}, "ground_state": {"method": "r²SCAN", "program": "our DFT code", "energy_above_hull_meV_per_atom": 61, "magnetic_order": "antiferromagnetic", "kind_of_order_is_decided_in_this_method": false}, "notes_on_the_results": {"notes": ["The remaining notes are on the crystal's structure and ground state.", "The magnetic order is undecided, since the lowest states are too close to rank with confidence."]}, "run_times": {"this_property": ["Our DFT code, r²SCAN single point with Bader charges (16 atoms, 392 k-points, spin-polarised): 43 s on 16 vCPUs (AMD EPYC)."]}}